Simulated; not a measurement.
{"formula": "C4H4CuN4O6", "space_group": "Pmna", "property": "orbital make-up of the electronic states", "method": {"name": "r²SCAN+rVV10, with Löwdin's projections of the states", "program": "our DFT code", "known_error": "In our tests on 61 crystals, our DFT code and VASP agreed within 0.05 eV on a centre and 1 point on a share nine times in ten, but another choice of orbitals often changes a share by 10 to 60% of itself, and typically moves a centre by 0.1 eV, or by 0.3 for an early metal's d and 0.7 for a metal's p."}, "notes": ["Our DFT code projects the states on free atoms' orbitals, made orthogonal by Löwdin's method, and our own script averages over energy, so counts and shares are approximate.", "A shell's centre is the mean energy of the middle 80% of its filled states, over all its element's atoms, and its marks are the means around their 10% and 90% points. Its count includes its share of the bonds, so a formally empty shell has one too.", "What a shell has below the lowest energy that is counted, as in the 2s bands of N, O and F, is left out, so its count can be short.", "Energies are from the valence-band top, and states are counted down to −12 eV. A shell may have gaps between its marks, so its centre is a mean and needn't be a level. Weight in a distant band can pull a mark far out, and the centre too.", "The shares of the highest filled and the lowest empty state are means over any states that are degenerate with them. Those within 0.3 eV can differ, since a flatter band nearby can outweigh that state.", "The rest of the states lies in shells that aren't named, such as most elements' outer s, or in no orbital, as between the atoms. Most metals' empty p shells aren't projected on, so their neighbours' counts and shares take in part of that weight.", "The remaining notes are on the crystal's structure and ground state.", "Without a U, the gap in r²SCAN+rVV10 of a compound with moments on an open d shell can be several times too narrow.", "r²SCAN+rVV10 can choose the wrong magnetic order, or give one to a crystal that really has none."], "structure": {"cell": {"a": 6.624, "b": 5.085, "c": 11.557}, "sites": [["Cu", "2a", 0, 0, 0], ["C", "8i", 0.1045, 0.1731, 0.4357], ["O", "4h", 0, 0.0137, 0.8272], ["O", "4h", 0, 0.3309, 0.7015], ["O", "4h", 0, 0.4194, 0.886], ["N", "4e", 0.2941, 0, 0], ["N", "4h", 0, 0.2625, 0.8032], ["H", "8i", 0.19, 0.3102, 0.3836]], "relaxed_in": "r²SCAN+rVV10", "starting_structure": "a measured one from the Crystallography Open Database"}, "values": {"filled_shells": {"Cu 3d": {"electrons_per_atom": 9.3, "centre_eV": -2.27, "lower_mark_eV": -4.5, "upper_mark_eV": -0.9}, "C 2p": {"electrons_per_atom": 2.4, "centre_eV": -5.42, "lower_mark_eV": -8.8, "upper_mark_eV": -1.7}, "O 2p": {"electrons_per_atom": 4.5, "centre_eV": -3.81, "lower_mark_eV": -8.9, "upper_mark_eV": -1.1}, "N 2p": {"electrons_per_atom": 2.5, "centre_eV": -6.54, "lower_mark_eV": -8.8, "upper_mark_eV": -2.9}, "H 1s": {"electrons_per_atom": 0.6, "centre_eV": -6.25, "lower_mark_eV": -8.9, "upper_mark_eV": -4.1}}, "shares_within_0.3_eV_of_the_valence_band_top_percent": {"O 2p": 49, "Cu 3d": 34, "N 2p": 9, "C 2p": 2, "H 1s": 1, "the rest": 5}, "shares_within_0.3_eV_of_the_conduction_band_bottom_percent": {"Cu 3d": 57, "O 2p": 20, "N 2p": 12, "C 2p": 2, "H 1s": 1, "the rest": 7}, "shares_of_the_highest_filled_state_percent": {"O 2p": 47, "Cu 3d": 28, "N 2p": 14, "C 2p": 4, "H 1s": 1, "the rest": 6}, "shares_of_the_lowest_empty_state_percent": {"Cu 3d": 56, "O 2p": 20, "N 2p": 13, "C 2p": 3, "H 1s": 1, "the rest": 7}}, "ground_state": {"method": "r²SCAN+rVV10", "program": "our DFT code", "energy_above_hull_meV_per_atom": 595, "magnetic_order": "antiferromagnetic"}, "run_times": {"this_property": ["Our DFT code, r²SCAN+rVV10 single point with density of states (76 atoms, 45 k-points, 275-point k-mesh for the density of states, spin-polarised): 5.8 min on 16 vCPUs (AMD EPYC)."]}}